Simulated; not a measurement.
{"formula": "C6H8CdN10O4", "space_group": "C2/c", "property": "Bader charges", "method": {"name": "r²SCAN+rVV10, with Bader's analysis of the density", "program": "our DFT code", "known_error": "In our tests on over 100 crystals, our DFT code's and VASP's mean charges of an element differed by 0.01 e in the median, and by about 0.3 e at most, in perchlorates, where our DFT code's match a calculation with all the electrons."}, "notes": ["Sites are numbered by element in the order of the structure's list, and are given only where an element's atoms differ by 0.05 e or more.", "A Bader charge is not an oxidation state: in a salt it's usually smaller, and in an alloy it also counts how the atoms share the space.", "Our own script averages the atoms' charges, and gives any maximum of the density on a bond between two like atoms of a non-metal or metalloid to those atoms.", "The remaining notes are on the crystal's structure and ground state.", "The gap in r²SCAN+rVV10 is typically 20 to 30% too narrow, by our tests."], "structure": {"cell": {"a": 13.602, "b": 10.466, "c": 8.643, "beta": 106.54}, "sites": [["Cd", "4e", 0, 0.2, 0.25], ["C", "8f", 0.0915, 0.3569, 0.0759], ["C", "8f", 0.1335, 0.4167, 0.9479], ["C", "8f", 0.2283, 0.0688, 0.4085], ["O", "8f", 0.0006, 0.3145, 0.0257], ["O", "8f", 0.1446, 0.3499, 0.2196], ["N", "8f", 0.1002, 0.0487, 0.9246], ["N", "8f", 0.1257, 0.0639, 0.3678], ["N", "8f", 0.1804, 0.1112, 0.9969], ["N", "8f", 0.2137, 0.34, 0.6267], ["N", "8f", 0.2373, 0.4608, 0.0093], ["H", "8f", 0.085, 0.4963, 0.89], ["H", "8f", 0.1314, 0.3448, 0.856], ["H", "8f", 0.1367, 0.3381, 0.5746], ["H", "8f", 0.2501, 0.2612, 0.6845]], "relaxed_in": "r²SCAN+rVV10", "starting_structure": "a measured one from the Crystallography Open Database"}, "values": {"mean_charges_e": {"Cd": 1.34, "C": 1.26, "O": -1.27, "N": -0.63, "H": 0.31}, "charges_of_unlike_sites_e": {"C1": 1.74, "C2": 0.36, "C3": 1.69, "N1": -0.05, "N2": -0.79, "N3": -0.09, "N4": -1.34, "N5": -0.9, "H1": 0.1, "H2": 0.13, "H3": 0.51, "H4": 0.51}, "mean_basin_volumes_Å3": {"Cd": 16.6, "C": 5.9, "O": 16.3, "N": 13.3, "H": 4.1}}, "ground_state": {"method": "r²SCAN+rVV10", "program": "our DFT code", "energy_above_hull_meV_per_atom": 219, "magnetic_order": "none"}, "notes_on_the_results": {"notes": ["The basins leave out 4% of the cell, where the density is under 0.001 electrons per bohr³."]}, "run_times": {"this_property": ["Our DFT code, r²SCAN+rVV10 single point with Bader charges (58 atoms, 72 k-points): 35 s on 16 vCPUs (AMD EPYC)."]}}